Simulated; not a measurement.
{"formula": "BiAlS3", "space_group": "P2_1/c", "property": "band gap under pressure", "method": {"name": "r²SCAN+rVV10, from cells of slightly less and more volume with the shape and atoms relaxed, at 0 K", "program": "dft", "known_error": "In our tests of r²SCAN on nine mostly stiff crystals without moments, the gap's dE/d ln V was on average 1.0 eV from the measured one and its dE/dP 7 meV per GPa, though a soft crystal's error per GPa can be many times that."}, "notes": ["The slopes leave out spin–orbit coupling, which can change them.", "The remaining notes are on the crystal's structure and ground state.", "Without spin–orbit coupling, the gap in r²SCAN+rVV10 of a compound of Pb, Bi or Po can be far wider than the real one, as it is in PbTe and Bi₂Te₃.", "With spin–orbit coupling a gap in r²SCAN+rVV10 is usually too narrow, so it needn't be nearer the real one than the gap without."], "values": {"gap_slope_with_pressure_meV_per_GPa": -140, "gap_slope_with_log_volume_eV": 3.64, "least_direct_gap_slope_with_log_volume_eV": 3.17, "hydrostatic_bulk_modulus_GPa": 26.1}, "structure": {"cell": {"a": 8.259, "b": 6.113, "c": 10.241, "beta": 113.94}, "sites": [["Bi", "4e", 0.2001, 0.2395, 0.2179], ["Al", "4e", 0.4157, 0.736, 0.9403], ["S", "4e", 0.1366, 0.6571, 0.7703], ["S", "4e", 0.3059, 0.0842, 0.9775], ["S", "4e", 0.4667, 0.5604, 0.1517]], "relaxed_in": "r²SCAN+rVV10", "starting_structure": "a calculated one from the Alexandria database"}, "ground_state": {"method": "r²SCAN+rVV10", "program": "dft", "energy_above_hull_meV_per_atom": 51, "band_gap_eV": 2.35, "band_gap_with_spin_orbit_eV": 1.88, "magnetic_order": "none"}, "notes_on_the_results": {"notes": ["With 2% less and more volume (steps of 0.02 in ln V), and the shape and atoms relaxed, the pressure changes by +0.54 and −0.51 GPa, which is a bulk modulus of 26.1 GPa. Each 1% of volume changes a by 0.18%, b by 0.17% and c by 0.53%, and the angles too.", "The r²SCAN+rVV10 gap changes by −72 meV when squeezed and by +74 meV when stretched, so dE/d ln V is 3.64 eV and dE/dP is −139.9 meV per GPa.", "The least direct gap changes by −67 meV when squeezed and by +60 meV when stretched, so its dE/d ln V is 3.17 eV and its dE/dP is −121.5 meV per GPa."]}, "run_times": {"this_property": ["r²SCAN+rVV10 relaxation in a fixed cell, 9 runs (20 atoms, 72 k-points): from 20 s (4 steps) to 43 s (8 steps) on 16 vCPUs (AMD EPYC), summing to 4.4 min.", "r²SCAN+rVV10 single point with band energies, 3 runs (20 atoms, 24 k-points, bands at 48 k-points): 9 to 10 s each on 16 vCPUs (AMD EPYC), summing to 29 s.", "Together these used 78 vCPU-minutes."]}}